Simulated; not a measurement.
{"formula": "LaVO4", "space_group": "P2_1/c", "property": "electronic permittivity and Born charges", "method": {"name": "HSE06 perturbation theory, with the ions held, on the structure from r²SCAN", "program": "dft", "known_error": "In our tests of HSE06 on 19 crystals without moments, the electronic permittivity was typically 2% from the measured one, and at worst 35% too low."}, "notes": ["The indices and the reflectance, at normal incidence, hold well below the gap and above the vibrations, and the polarisability is by Clausius and Mossotti's relation. A single permittivity is a mean over directions, and the single index and the reflectance follow from the mean electronic permittivity. The principal indices are listed lowest first, and the birefringence is their spread.", "Tensors have x along a and y in the plane of a and b, and a Born tensor is that of the atom at its site's listed position, with a row for each direction of the field. An element's sites are numbered in the structure's order.", "The structure's stability wasn't tested in HSE06.", "The remaining notes are on the crystal's structure and ground state.", "A real form can lie above another if it is made at high pressure or temperature. DFT can also misrank two forms, as r²SCAN puts rutile above anatase, and hcp Co above bcc.", "In our tests on thirteen oxides of pentavalent V, the gap in r²SCAN was from 13% narrower than the measured one to 30% wider, and more often wider."], "caution": "The crystal's structure or ground state is in some doubt; see the notes after the results.", "structure": {"cell": {"a": 6.723, "b": 7.29, "c": 8.399, "beta": 125.72}, "sites": [["La", "4e", 0.1756, 0.1564, 0.2781], ["V", "4e", 0.3137, 0.6649, 0.1988], ["O", "4e", 0.1115, 0.6562, 0.6141], ["O", "4e", 0.1815, 0.0016, 0.7541], ["O", "4e", 0.3424, 0.6054, 0.0181], ["O", "4e", 0.3911, 0.2203, 0.1184]], "relaxed_in": "r²SCAN", "starting_structure": "a measured one from the Crystallography Open Database"}, "values": {"electronic_permittivity": 3.97, "refractive_index": 1.99, "principal_refractive_indices": [1.944, 1.955, 2.074], "birefringence": 0.13, "reflectance_below_the_gap": 0.11, "electronic_polarisability_Å3_per_formula_unit": 9.92, "electronic_permittivity_tensor": [[4.3, 0, 0], [0, 3.82, 0], [0, 0, 3.78]], "born_charges_e": [{"site": "La", "mean": 4.55, "tensor": [[4.71, 0.68, -0.03], [-0.02, 4.56, -0.08], [-0.08, -0.31, 4.37]]}, {"site": "V", "mean": 3.91, "tensor": [[4.7, -0.16, -0.01], [-0.03, 3.54, 0.1], [0.03, 0.06, 3.49]]}, {"site": "O1", "mean": -2.17, "tensor": [[-1.95, -1.11, -0.42], [-1.04, -2.74, -0.4], [-0.35, -0.27, -1.82]]}, {"site": "O2", "mean": -2.17, "tensor": [[-2.68, 0.88, 0.28], [0.98, -2.87, -0.32], [0.24, -0.51, -0.96]]}, {"site": "O3", "mean": -2.02, "tensor": [[-2.3, 0.58, 1.05], [0.38, -1.41, -0.78], [0.96, -0.66, -2.35]]}, {"site": "O4", "mean": -2.09, "tensor": [[-2.47, 0.27, -0.87], [0.33, -1.08, 0.7], [-0.8, 0.72, -2.71]]}]}, "ground_state": {"method": "r²SCAN", "program": "dft", "energy_above_hull_meV_per_atom": 10, "magnetic_order": "none"}, "notes_on_the_results": {"notes": ["The field's k-mesh was a little too coarse. So the response is corrected by two thirds of the change that r²SCAN shows from that mesh to a converged one, since HSE06's electronic permittivity changed by about that share in our tests. Uncorrected, its mean is 3.94.", "The remaining notes are on the crystal's structure and ground state.", "The crystal lies 10 meV per atom above another structure of this formula, one from the Materials Project in space group I4_1/amd."]}, "run_times": {"this_property": ["HSE06 single point (24 atoms, 8 k-points): 48 s on 16 vCPUs (AMD EPYC).", "HSE06 DFPT permittivity and Born charges with their ground state (24 atoms, 8 k-points): 5.7 min on 16 vCPUs (AMD EPYC).", "r²SCAN DFPT permittivity and Born charges with their ground state, 2 runs (24 atoms): 44 s (8 k-points) and 1.8 min (36 k-points) on 16 vCPUs (AMD EPYC).", "Together these used 2.4 vCPU-hours."]}}